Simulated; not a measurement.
{"formula": "Ir2MnAl", "space_group": "Fm-3m", "property": "relaxed structure and formation energy", "method": {"name": "r²SCAN", "program": "our DFT code", "known_error": "On magnetic metals in our tests, it missed measured formation enthalpies by 0.08 eV per atom and volumes by 2% on average. Its competing phases and elements may have used any of our builds. Put on one zero, their energies agreed within 0.13 meV per atom in nine of ten, but about one magnetic run in fifty ended in another state."}, "notes": ["A learned potential took the relaxation's first steps, and DFT finished it. No distortion of lower symmetry was looked for, except any that an order of spins or orbitals brings, so the crystal may be unstable against one.", "The values with spin–orbit coupling rest on a further run, with no atom moved and the spins started along c. All the others leave it out. In our tests on six compounds, our DFT code and VASP differed by 0.01 eV per atom on average in the coupling's effect on the formation energy.", "The hull is built from a list of measured and predicted phases of these elements, in the same method. Most of those were relaxed by a learned potential and then loosely by DFT, which in a few left the potential's cell as it was.", "In our tests the cohesive energies of 22 transition metals missed by 0.4 eV per atom on average, and a compound carries its elements' errors in proportion.", "The states at the Fermi level are averaged over about 0.1 eV.", "The formation energy is relative to fcc Ir, antiferromagnetic δ-Mn (lower in r²SCAN than its usual form) and fcc Al.", "Our list of phases has no other structure of this formula, so none was compared.", "The relaxed crystal is itself among the listed phases, one from the Materials Project.", "r²SCAN can give a metal moments that are too large, or that the real one lacks, and can choose the wrong order."], "caution": "Some of these results are doubtful; see the notes after them.", "structure": {"cell": {"a": 6.032}, "sites": [["Ir", "8c", 0.25, 0.25, 0.25], ["Mn", "4a", 0, 0, 0], ["Al", "4b", 0.5, 0.5, 0.5]], "relaxed_in": "r²SCAN", "before_relaxation": {"source": "a calculated one from the Materials Project", "space_group": "Fm-3m", "cell": {"a": 6.03}, "sites": [["Ir", "8c", 0.25, 0.25, 0.25], ["Mn", "4a", 0, 0, 0], ["Al", "4b", 0.5, 0.5, 0.5]]}}, "values": {"formation_energy_eV_per_atom": -0.749, "energy_above_hull_meV_per_atom": 18, "cohesive_energy_eV_per_atom": 6.02, "band_gap_eV": 0.0, "states_at_fermi_level_per_eV_per_atom": 0.44, "unenhanced_sommerfeld_coefficient_mJ_per_K2_per_mol_of_atoms": 1.05, "density_g_per_cm3": 14.11, "volume_Å3_per_atom": 13.72, "magnetic_order": "antiferromagnetic", "kind_of_order_is_decided_in_this_method": true, "net_moment_μB_per_formula_unit": 0.0, "formation_energy_with_spin_orbit_eV_per_atom": -0.729, "band_gap_with_spin_orbit_eV": 0.0, "states_at_fermi_level_with_spin_orbit_per_eV_per_atom": 0.47, "dimensions_of_bonding": 3, "is_polar": false, "nearest_neighbours_Å": {"Ir–Al": 2.61, "Ir–Mn": 2.61}, "neighbours": {"Ir": "4 Al at 2.61 Å, 4 Mn at 2.61 Å and 6 Ir at 3.02 Å", "Mn": "8 Ir at 2.61 Å and 6 Al at 3.02 Å", "Al": "8 Ir at 2.61 Å and 6 Mn at 3.02 Å"}, "lowest_mixture_of_other_formulas": [{"formula": "MnIr3Al2", "space_group": "P-3m1", "share_of_atoms": 0.75, "formation_energy_eV_per_atom": -0.866, "structure_is_by_analogy": true}, {"formula": "MnIr", "space_group": "P4/mmm", "share_of_atoms": 0.25, "formation_energy_eV_per_atom": -0.471, "structure_is_by_analogy": true}], "energy_above_that_mixture_meV_per_atom": 18}, "notes_on_the_results": {"notes": ["In its magnetic order, a distortion shifts atoms by up to 0.01 Å, which is averaged out in the structure that is given."]}, "run_times": {"relaxation_and_ground_state": ["The learned potential PET-OMat, first guess at the structure, which DFT may not use (4 atoms): 8 s on 4 vCPUs (AMD EPYC).", "Our DFT code, r²SCAN single point, 7 runs (spin-polarised): from 6 s (4 atoms, 6×6×6 k-mesh) to 22 s (8 atoms, 864 k-points) on 4 vCPUs (AMD EPYC), summing to 79 s.", "Our DFT code, r²SCAN single point (16 atoms, 256 k-points, spin-polarised, light settings): 10 s on 16 vCPUs (AMD EPYC).", "Our DFT code, r²SCAN relaxation (4 atoms, 9×9×9 k-mesh, spin-polarised, 2 steps): 9 s on 4 vCPUs (AMD EPYC).", "Our DFT code, r²SCAN relaxation, 2 runs (spin-polarised): 8 s (8 atoms, 392 k-points, 5 steps) and 9 s (4 atoms, 16×16×16 k-mesh, 4 steps) on 16 vCPUs (AMD EPYC).", "Our DFT code, r²SCAN single point with band energies (8 atoms, 864 k-points, bands at 213 k-points, spin-polarised): 15 s on 16 vCPUs (AMD EPYC).", "Our DFT code, r²SCAN single point with density of states (8 atoms, 196 k-points, 1,568-point k-mesh for the density of states, spin-polarised): 11 s on 16 vCPUs (AMD EPYC).", "Our DFT code, r²SCAN+SOC single point with density of states (8 atoms, 196 k-points, 1,568-point k-mesh for the density of states): 45 s on 16 vCPUs (AMD EPYC).", "Together these used 33 vCPU-minutes."]}}